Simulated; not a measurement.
{"subject": "A step of wet etching: the Si–Si bond of SiH₂–SiH₂ in the ring SiH₂(SiH₂)₄, attacked in water by peracetic acid, as an oxidant, with 3 further water molecules", "context": "The cluster is a free molecule that stands for one site of amorphous silicon, with no lattice to hold it. The etchant is met in mixtures of HF, H₂O₂ and acetic acid. Clusters and etchants are crossed systematically, so this needn't be a workable etch, and one step's rate isn't a film's etch rate.", "cluster_smiles": "[SiH2]1[SiH2][SiH2:1][SiH2:2][SiH2]1", "etchant_smiles": "[OH:3][O:4]C(C)=O", "numbered_atoms": "1 is the centre, 2 leaves it, and 3 or an atom like it attacks, and parts from 4. Protons on N, O, S and halogens are free to move, so the names are of the starting forms.", "total_charge": 0, "method": {"search": "A learned potential (OrbMol-v2), with a correction for the solvent that we fitted to DFT, searched at random for the complexes, intermediates and saddles, with protons passing directly or by way of the other molecules. It kept only paths on which the named etchant breaks the named bond, though a water may bind the centre too, and which leave the cluster's other bonds whole. So an attack by another of the molecules, on another bond or on a capping group may be faster. Most of that search ran on a quicker network that we taught to copy the potential, which then refined the lowest. All structures are closed shells, so no path by way of radicals, or of the solid's own electrons and holes, was searched.", "structures_and_vibrations": "B3LYP-D4 in PySCF, in a C-PCM continuum of water with SMD's radii (but at least 2 Å for metals), then converged the lowest candidates, followed each saddle downhill to both its ends by relaxations in short steps, and gave the vibrations, by differences of its forces. Its basis is def2-SVP on H to F, and def2-TZVP on heavier atoms without the main groups' f functions, with diffuse functions on N, chalcogens and halogens. Every structure, vibration and energy here is from DFT or beyond. ", "energies": "Final energies are single points by PySCF, in the def2-TZVPD basis with density fitting, in SMD's continuum of water at 25 °C, with SMD18's radii for Br and I and at least 2 Å for each metal. Elements past Kr have def2's scalar-relativistic core potentials, and there is no other relativity, no spin–orbit coupling and no counterpoise correction. The second continuum is C-PCM, with 1.2 times the van der Waals radii (1.32 Å for H, and at least 2.4 Å for metals) and no surface tensions. The values in a vacuum are on the same structures. There most ions with two or more negative charges don't bind their last electrons, which only the basis holds in. CCSD(T) is a composite estimate of its basis limit in a vacuum, with ωB97M-V's solvation energy added: Hartree–Fock in quadruple zeta, MP2's correlation extrapolated from triple and quadruple zeta (both by PySCF), and Psi4's DLPNO-CCSD(T) less its local MP2 in triple zeta, with its normal cut-offs, but for a tight one on pairs and looser ones on triples. The bases are jun-cc-pV(n+d)Z for H, B to F and Al to Cl, cc-pwCVnZ for the d block, and aug-cc-pwCVnZ less its highest diffuse shell for the heavier p block, with core potentials from Cu on. The d block's outer cores and the heavier p block's d shells are correlated, and other cores are frozen. On 14 small reactions of ours, the local approximation was 0.014 eV (0.6% of their mean size) from canonical CCSD(T) on average, and at most 0.04 eV (3%), and bound every complex a little too weakly.", "charges_and_bond_orders": "Charges, Wiberg's bond orders (both in intrinsic atomic orbitals) and frontier levels are ωB97M-V's in SMD. Atoms are numbered by their lines in that point's own structure, and angles are in degrees.", "free_energies": "A free energy adds to each method's energy the zero-point and thermal terms of a rigid rotor and harmonic oscillator, with Grimme's free-rotor entropy for soft modes, at 1 mol/L. Each state is the lowest arrangement that was found for it, with no symmetry number or entropy of conformers, so values are for one bond. Changes of conformer and of hydrogen bonds, the moves of protons away from an intermediate's centre or within the reactants' and products' complexes, and a metal's uptake of water are all taken to be fast.", "barriers_and_rates": "The barrier is the largest rise in free energy along the path, from the separate reactants, their complex, or any intermediate that is reached before that rise's top. B3LYP-D4, with estimated thermal terms, judges which minima off the path are so reached. But where such a minimum seemed deep enough to raise the barrier, and its way in lay within about 30 kJ/mol of that top, ωB97M-V at 25 °C settles it for all methods. Every method's barrier is along the path that is lowest by ωB97M-V, which needn't be its own lowest. Rates are Eyring's, with no tunnelling or recrossing. The continuum is that of pure water at 25 °C at every temperature, which is a rough stand-in for a hot or concentrated bath, and its own entropy is counted in the energy. Bringing molecules together costs a gas's entropy here, so a barrier from the separate reactants probably grows too fast with temperature, by roughly 15 kJ/mol in 100 K, and these rates give no reliable activation energy."}, "known_errors": "These calculations missed their check against measurements, in every method. On 31 measured rates of molecules in water, ωB97M-V's barriers are 13 kJ/mol (17%) off on average, which is over a hundredfold in rate. It orders 49 of 53 clearly different pairs of molecules' rates rightly, but its differences are about as far off as the measured ones are large. Against 19 etch rates of Si, Ge and their compounds, each taken as one site's barrier, it's 27 kJ/mol (30%) off, and orders only 16 of 21 clear pairs rightly, so it doesn't predict selectivities. Its 22 activation energies are 30 kJ/mol (51%) too low on average. No molecule tested an oxidation, fluoride's attack on Si, or any bond of Si or Ge but Si–O, and nothing tested HfO₂, ZrO₂, a low-k film or any III–V compound but AlN. For Si–Si and Si–H bonds, ωB97M-V's barriers are 4 kJ/mol (5%) off on average against five etch rates of silicon, in baths with no oxidant. In our oxidations by peroxides, ωB97M-V is on average 14 kJ/mol (about 12% of the barrier) above CCSD(T) at 100 highest saddles whose O–O is over 1.7 Å, by up to 49, but on average level with it at 292 shorter ones. So a barrier with a long O–O is probably too high, and its choice between two mechanisms with unlike O–O lengths is unreliable. The products' complex is the lowest oxidised form that was found, which may lie further steps beyond the last saddle. In our own tests, three new searches in place of the one, with an earlier and less thorough way of following them up, moved 102 barriers by 4 kJ/mol (6%) on average, 13 of them by over 10, and by at most 26. Converging and vibrating the structures again in a triple-zeta basis on every atom moved 21 smaller cases' barriers by 1.2 kJ/mol (1.4%) on average, and by at most 4. The forces leave out the grid's response. Adding it, on a finer grid, moved 34 structures' free energies by 0.3 kJ/mol on average (0.4% of a typical barrier), and by at most 3.", "separate_reactants": {"about": "The zero of every level is the cluster alone at 1 mol/L, and the etchant together with its waters at 1 mol/L, each in the continuum.", "cluster": {"centre": "Si3", "centre's_charge": 0.21, "centre's_neighbours": [{"atoms": "Si3–Si4", "group": "SiH₂(Si), which leaves", "length_ang": 2.362, "bond_order": 1.0, "charge": 0.22}, {"atoms": "Si3–Si2", "group": "SiH₂(Si)", "length_ang": 2.353, "bond_order": 1.0, "charge": 0.22, "angle_from_the_leaving_atom": 105}, {"atoms": "Si3–H10", "group": "H", "length_ang": 1.488, "bond_order": 0.96, "charge": -0.1, "angle_from_the_leaving_atom": 113}, {"atoms": "Si3–H11", "group": "H", "length_ang": 1.489, "bond_order": 0.96, "charge": -0.11, "angle_from_the_leaving_atom": 109}], "highest_filled_eV": -9.359, "lowest_empty_eV": 0.738}, "etchant_with_its_waters": {"molecules": "C₂H₄O₃ + 3 H₂O", "highest_filled_eV": -11.032}}, "mechanism": "oxidation in several steps", "lowest_path_found": [{"point": "the reactants' complex", "molecules": "Si₅H₁₀ + C₂H₄O₃ + 3 H₂O", "free_energy_at_25_C_kJ_per_mol": {"ωB97M-V": 20.1, "PBE0-D3(BJ)": 24.9, "r²SCAN-D4": 23.1, "LC-ωPBE-D3(BJ)": 21.1, "ωB97M-V in C-PCM": 26.7}, "energy_without_thermal_terms_by_ωB97M-V_kJ_per_mol": -35.6, "centre": "Si3", "centre's_charge": 0.22, "centre's_neighbours": [{"atoms": "Si3–Si4", "group": "SiH₂(Si), which leaves", "length_ang": 2.358, "bond_order": 1.0, "charge": 0.22}, {"atoms": "Si3–Si2", "group": "SiH₂(Si)", "length_ang": 2.359, "bond_order": 1.0, "charge": 0.22, "angle_from_the_leaving_atom": 108}, {"atoms": "Si3–H18", "group": "H", "length_ang": 1.491, "bond_order": 0.96, "charge": -0.12, "angle_from_the_leaving_atom": 110}, {"atoms": "Si3–H19", "group": "H", "length_ang": 1.487, "bond_order": 0.97, "charge": -0.11, "angle_from_the_leaving_atom": 111}]}, {"point": "saddle 1", "what": "Between the two ends of its descents, Si3–O6 forms, H28 moves from O6 to O11, H32 moves from O11 to O13 and H33 moves from O13 to O12.", "unstable_mode_per_cm": "223i", "that_mode_mostly_changes": ["O13–H33", "O12–H33"], "free_energy_at_25_C_kJ_per_mol": {"ωB97M-V": 95.4, "PBE0-D3(BJ)": 90.8, "r²SCAN-D4": 81.2, "LC-ωPBE-D3(BJ)": 101.1, "ωB97M-V in C-PCM": 103.4}, "energy_without_thermal_terms_by_ωB97M-V_kJ_per_mol": 45.4, "note": "By ωB97M-V, with the thermal terms, it lies under a neighbouring minimum, and so is no barrier from that side.", "centre": "Si3", "centre's_charge": 0.45, "centre's_neighbours": [{"atoms": "Si3–Si4", "group": "SiH₂(Si), which leaves", "length_ang": 2.366, "bond_order": 0.94, "charge": 0.16}, {"atoms": "Si3–Si2", "group": "SiH₂(Si)", "length_ang": 2.461, "bond_order": 0.82, "charge": 0.07, "angle_from_the_leaving_atom": 91}, {"atoms": "Si3–O6", "group": "O(O)", "length_ang": 2.017, "bond_order": 0.29, "charge": -0.53, "hydrogen_bonds_accepted": 1, "angle_from_the_leaving_atom": 85}, {"atoms": "Si3–H18", "group": "H", "length_ang": 1.491, "bond_order": 0.91, "charge": -0.16, "angle_from_the_leaving_atom": 119}, {"atoms": "Si3–H19", "group": "H", "length_ang": 1.491, "bond_order": 0.91, "charge": -0.16, "angle_from_the_leaving_atom": 124}], "other_changing_bonds": [{"atoms": "O11–H32", "length_ang": 1.605, "bond_order": 0.16}, {"atoms": "O12–H33", "length_ang": 1.147, "bond_order": 0.48}, {"atoms": "O13–H33", "length_ang": 1.281, "bond_order": 0.36}]}, {"point": "intermediate 1", "what": "an adduct", "molecules": "Si₅C₂H₁₃O₃⁻ + H₃O⁺ + 2 H₂O", "free_energy_at_25_C_kJ_per_mol": {"ωB97M-V": 95.4, "PBE0-D3(BJ)": 90.0, "r²SCAN-D4": 80.8, "LC-ωPBE-D3(BJ)": 100.6, "ωB97M-V in C-PCM": 106.0}, "energy_without_thermal_terms_by_ωB97M-V_kJ_per_mol": 42.5, "centre": "Si3", "centre's_charge": 0.44, "centre's_neighbours": [{"atoms": "Si3–Si4", "group": "SiH₂(Si), which leaves", "length_ang": 2.367, "bond_order": 0.94, "charge": 0.16}, {"atoms": "Si3–Si2", "group": "SiH₂(Si)", "length_ang": 2.457, "bond_order": 0.82, "charge": 0.08, "angle_from_the_leaving_atom": 91}, {"atoms": "Si3–O6", "group": "O(O)", "length_ang": 2.03, "bond_order": 0.28, "charge": -0.53, "hydrogen_bonds_accepted": 1, "angle_from_the_leaving_atom": 84}, {"atoms": "Si3–H18", "group": "H", "length_ang": 1.492, "bond_order": 0.91, "charge": -0.16, "angle_from_the_leaving_atom": 120}, {"atoms": "Si3–H19", "group": "H", "length_ang": 1.49, "bond_order": 0.92, "charge": -0.15, "angle_from_the_leaving_atom": 123}]}, {"point": "saddle 2", "what": "Between the two ends of its descents, Si4–O6 forms, Si3–Si4 breaks, O6–O7 breaks and H29 moves from O11 to O10.", "unstable_mode_per_cm": "467i", "that_mode_mostly_changes": ["O6–O7", "Si4–O6", "Si3–O6"], "free_energy_at_25_C_kJ_per_mol": {"ωB97M-V": 105.2, "PBE0-D3(BJ)": 99.2, "r²SCAN-D4": 76.0, "LC-ωPBE-D3(BJ)": 122.0, "ωB97M-V in C-PCM": 119.2}, "energy_without_thermal_terms_by_ωB97M-V_kJ_per_mol": 53.3, "centre": "Si3", "centre's_charge": 0.5, "centre's_neighbours": [{"atoms": "Si3–Si4", "group": "SiH₂(Si), which leaves", "length_ang": 2.413, "bond_order": 0.78, "charge": 0.2}, {"atoms": "Si3–Si2", "group": "SiH₂(Si)", "length_ang": 2.343, "bond_order": 0.96, "charge": 0.17, "angle_from_the_leaving_atom": 111}, {"atoms": "Si3–O6", "group": "O(O)", "length_ang": 1.815, "bond_order": 0.44, "charge": -0.57, "hydrogen_bonds_accepted": 0, "angle_from_the_leaving_atom": 76}, {"atoms": "Si3–H18", "group": "H", "length_ang": 1.498, "bond_order": 0.89, "charge": -0.17, "angle_from_the_leaving_atom": 132}, {"atoms": "Si3–H19", "group": "H", "length_ang": 1.567, "bond_order": 0.73, "charge": -0.27, "angle_from_the_leaving_atom": 84}], "other_changing_bonds": [{"atoms": "Si4–O6", "length_ang": 2.65, "bond_order": 0.14}, {"atoms": "O6–O7", "length_ang": 1.597, "bond_order": 0.78}, {"atoms": "O10–H29", "length_ang": 1.55, "bond_order": 0.17}, {"atoms": "O11–H29", "length_ang": 1.02, "bond_order": 0.65}]}, {"point": "the products' complex", "molecules": "Si₅H₁₀O + C₂H₄O₂ + 3 H₂O", "free_energy_at_25_C_kJ_per_mol": {"ωB97M-V": -471.0, "PBE0-D3(BJ)": -446.7, "r²SCAN-D4": -453.4, "LC-ωPBE-D3(BJ)": -464.9, "ωB97M-V in C-PCM": -463.2}, "energy_without_thermal_terms_by_ωB97M-V_kJ_per_mol": -534.5, "centre": "Si3", "centre's_charge": 0.84, "centre's_neighbours": [{"atoms": "Si3–Si4", "group": "SiH₂(O)(Si), which leaves", "length_ang": 3.131, "bond_order": 0, "charge": 0.84}, {"atoms": "Si3–Si2", "group": "SiH₂(Si)", "length_ang": 2.353, "bond_order": 0.96, "charge": 0.18}, {"atoms": "Si3–O6", "group": "O(Si)", "length_ang": 1.668, "bond_order": 0.71, "charge": -0.99, "hydrogen_bonds_accepted": 1}, {"atoms": "Si3–H18", "group": "H", "length_ang": 1.482, "bond_order": 0.93, "charge": -0.14}, {"atoms": "Si3–H19", "group": "H", "length_ang": 1.487, "bond_order": 0.92, "charge": -0.16}]}], "barrier": {"at_25_C_kJ_per_mol": {"ωB97M-V": 105.2, "PBE0-D3(BJ)": 99.2, "r²SCAN-D4": 81.2, "LC-ωPBE-D3(BJ)": 122.0, "ωB97M-V in C-PCM": 119.2}, "range_over_the_methods_kJ_per_mol": 40.8, "that_range_as_percent_of_ωB97M-V's_barrier": 39, "by_ωB97M-V_it_runs": "from the separate reactants to saddle 2", "its_parts_by_ωB97M-V_kJ_per_mol": {"energy_in_a_vacuum": 109.7, "the_continuum": -56.4, "zero_point_energy": -0.7, "thermal_enthalpy": 1.9, "minus_T_times_entropy": 50.7}, "the_same_rise_by_the_structures'_B3LYP-D4_kJ_per_mol": 105.5}, "rates": [{"celsius": 25, "barrier_by_ωB97M-V_kJ_per_mol": 105.2, "log10_of_the_rate_per_second_with_1_mol_per_L_of_etchant": {"ωB97M-V": -5.6, "PBE0-D3(BJ)": -4.6, "r²SCAN-D4": -1.4, "LC-ωPBE-D3(BJ)": -8.6, "ωB97M-V in C-PCM": -8.1}, "log10_of_the_dilute_rate_constant_from_the_separate_reactants_by_ωB97M-V_L_per_mol_s": -5.6}, {"celsius": 80, "barrier_by_ωB97M-V_kJ_per_mol": 115.3, "log10_of_the_rate_per_second_with_1_mol_per_L_of_etchant": {"ωB97M-V": -4.2, "PBE0-D3(BJ)": -3.3, "r²SCAN-D4": -0.7, "LC-ωPBE-D3(BJ)": -6.7, "ωB97M-V in C-PCM": -6.3}}], "another_path": {"mechanism": "oxidation in one step", "points": ["the reactants' complex", {"point": "saddle 3", "what": "Between the two ends of its descents, Si3–O6 forms, Si4–O6 forms, Si3–Si4 breaks, O6–O7 breaks, H28 moves from O11 to O12, H30 moves from O12 to O10, H32 moves from O6 to O13 and H33 moves from O13 to O11.", "unstable_mode_per_cm": "506i", "that_mode_mostly_changes": ["O6–O7", "Si4–O6", "Si3–O6"], "free_energy_at_25_C_kJ_per_mol": {"ωB97M-V": 109.6, "PBE0-D3(BJ)": 97.3, "r²SCAN-D4": 68.7, "LC-ωPBE-D3(BJ)": 126.1, "ωB97M-V in C-PCM": 124.6}, "energy_without_thermal_terms_by_ωB97M-V_kJ_per_mol": 52.5, "centre": "Si3", "centre's_charge": 0.48, "centre's_neighbours": [{"atoms": "Si3–Si4", "group": "SiH₂(Si), which leaves", "length_ang": 2.428, "bond_order": 0.78, "charge": 0.18}, {"atoms": "Si3–Si2", "group": "SiH₂(Si)", "length_ang": 2.354, "bond_order": 0.96, "charge": 0.18, "angle_from_the_leaving_atom": 111}, {"atoms": "Si3–O6", "group": "O(O)", "length_ang": 1.837, "bond_order": 0.42, "charge": -0.55, "hydrogen_bonds_accepted": 1, "angle_from_the_leaving_atom": 75}, {"atoms": "Si3–H18", "group": "H", "length_ang": 1.495, "bond_order": 0.9, "charge": -0.16, "angle_from_the_leaving_atom": 131}, {"atoms": "Si3–H19", "group": "H", "length_ang": 1.553, "bond_order": 0.76, "charge": -0.25, "angle_from_the_leaving_atom": 84}], "other_changing_bonds": [{"atoms": "Si4–O6", "length_ang": 2.651, "bond_order": 0.14}, {"atoms": "O6–O7", "length_ang": 1.613, "bond_order": 0.76}, {"atoms": "O11–H28", "length_ang": 1.059, "bond_order": 0.59}, {"atoms": "O11–H33", "length_ang": 1.062, "bond_order": 0.59}, {"atoms": "O12–H28", "length_ang": 1.44, "bond_order": 0.24}, {"atoms": "O13–H33", "length_ang": 1.436, "bond_order": 0.24}]}, "the products' complex"], "barrier_at_25_C_kJ_per_mol": {"ωB97M-V": 109.6, "PBE0-D3(BJ)": 97.3, "r²SCAN-D4": 68.7, "LC-ωPBE-D3(BJ)": 126.1, "ωB97M-V in C-PCM": 124.6}}, "net_reaction": {"about": "That bond's reaction with the neutral reagent, between separate molecules in the continuum with no explicit water, each at 1 mol/L but for water, which is pure. The path's own products may differ from these, as by taking up water. Against eight measured equilibria, ωB97M-V's net reactions are 28 kJ/mol (109%) too favourable for the four in which HF replaces a borate's OH, and 6 (47%) off on average for the rest.", "smiles": "CC(=O)OO + [SiH2]1[SiH2][SiH2][SiH2][SiH2]1 >> CC(=O)O + O1[SiH2][SiH2][SiH2][SiH2][SiH2]1", "free_energy_at_25_C_kJ_per_mol": {"ωB97M-V": -490.8, "PBE0-D3(BJ)": -462.3, "r²SCAN-D4": -469.4, "LC-ωPBE-D3(BJ)": -482.3, "CCSD(T)": -495.0, "ωB97M-V in C-PCM": -490.9}, "energy_without_thermal_terms_by_ωB97M-V_kJ_per_mol": -500.8}, "starts_in_the_search": 6778, "series": ["SiH₂ in a ring of SiH₂, in which what changes is the ring's size", "SiH₂–SiH₂ in the ring SiH₂(SiH₂)₄ with each etchant"], "structures_ang": {"the separate cluster": ["Si -0.407 1.244 -1.464", "Si 0.150 1.816 0.748", "Si 1.301 -0.106 1.468", "Si 0.106 -1.907 0.516", "Si -1.144 -0.985 -1.268", "H 0.828 1.282 -2.296", "H -1.418 2.142 -2.084", "H 0.944 3.068 0.868", "H -1.100 1.974 1.542", "H 1.418 -0.213 2.947", "H 2.675 -0.083 0.892", "H -0.813 -2.508 1.521", "H 1.030 -2.972 0.040", "H -2.588 -0.993 -0.901", "H -0.983 -1.759 -2.528"], "the reactants' complex": ["Si 2.362 0.087 1.524", "Si 2.257 1.963 0.100", "Si 0.278 3.143 0.608", "Si -0.826 1.990 2.343", "Si 0.337 -0.027 2.726", "O -0.416 0.101 -0.371", "O -0.429 0.499 -1.743", "C 0.285 -0.326 -2.538", "C 0.346 0.217 -3.932", "O 0.817 -1.345 -2.147", "O -2.333 -3.239 0.575", "O 0.313 -3.205 -0.105", "O -2.853 -0.659 0.002", "H 3.501 0.242 2.473", "H 2.594 -1.165 0.753", "H 2.278 1.547 -1.327", "H 3.445 2.835 0.322", "H 0.613 4.527 1.052", "H -0.595 3.267 -0.590", "H -2.247 1.722 1.989", "H -0.826 2.816 3.584", "H -0.475 -1.185 2.267", "H 0.596 -0.213 4.181", "H -1.387 -0.181 -0.229", "H -0.420 0.983 -4.108", "H 1.342 0.667 -4.071", "H 0.238 -0.614 -4.643", "H -1.375 -3.271 0.320", "H -2.773 -3.879 -0.004", "H 0.475 -2.466 -0.730", "H 0.836 -2.983 0.681", "H -2.752 -1.620 0.241", "H -3.203 -0.227 0.797"], "saddle 1": ["Si 4.012 2.572 0.338", "Si 2.084 2.648 1.688", "Si 0.746 0.688 1.037", "Si 0.884 1.295 -1.246", "Si 3.164 1.690 -1.685", "O -0.317 -0.890 0.364", "O -0.716 -1.740 1.465", "C -2.014 -1.692 1.742", "C -2.372 -2.566 2.906", "O -2.827 -1.020 1.117", "O -0.258 -2.566 -1.709", "O -2.725 0.319 -1.115", "O -2.166 -1.233 -2.895", "H 5.020 1.615 0.881", "H 4.726 3.861 0.105", "H 2.494 2.719 3.130", "H 1.454 3.981 1.407", "H 1.738 -0.275 1.597", "H -0.426 0.996 1.906", "H 0.181 2.605 -1.382", "H 0.289 0.376 -2.253", "H 3.346 2.620 -2.837", "H 3.839 0.410 -2.047", "H -2.908 -1.833 -3.076", "H -2.860 -1.942 3.670", "H -1.493 -3.064 3.333", "H -3.101 -3.317 2.565", "H -0.177 -1.951 -0.926", "H 0.597 -2.521 -2.164", "H -2.654 -0.181 -0.237", "H -3.647 0.617 -1.199", "H -1.419 -1.804 -2.515", "H -2.492 -0.416 -1.964"], "intermediate 1": ["Si 4.194 2.154 -0.064", "Si 2.625 2.476 1.664", "Si 0.813 0.889 1.178", "Si 0.638 1.700 -1.039", "Si 2.818 1.638 -1.919", "O -0.635 -0.405 0.586", "O -1.002 -1.289 1.674", "C -2.310 -1.526 1.758", "C -2.634 -2.420 2.919", "O -3.143 -1.074 0.984", "O 0.086 -2.056 -1.323", "O -3.187 -0.044 -1.531", "O -1.769 -1.605 -2.899", "H 5.071 0.978 0.212", "H 5.097 3.301 -0.372", "H 3.313 2.308 2.986", "H 2.254 3.928 1.605", "H 1.670 -0.297 1.466", "H -0.115 1.310 2.265", "H 0.255 3.139 -0.928", "H -0.356 1.058 -1.943", "H 2.987 2.599 -3.047", "H 3.115 0.277 -2.452", "H -2.281 -2.407 -3.099", "H -3.313 -1.876 3.594", "H -1.735 -2.729 3.466", "H -3.168 -3.304 2.540", "H 0.087 -2.959 -0.968", "H -0.157 -1.451 -0.551", "H -2.797 0.843 -1.577", "H -3.074 -0.336 -0.591", "H -0.959 -1.869 -2.242", "H -2.388 -0.951 -2.354"], "saddle 2": ["Si 2.318 0.029 1.954", "Si 1.919 1.361 0.049", "Si -0.099 2.420 0.593", "Si -1.399 1.080 2.123", "Si 0.273 -0.282 3.092", "O -1.282 1.559 -0.481", "O -1.156 1.892 -2.038", "C -0.899 0.841 -2.772", "C -0.786 1.164 -4.239", "O -0.753 -0.307 -2.344", "O -0.292 -1.354 -0.056", "O -2.401 -2.603 0.730", "O 1.588 -3.043 -0.537", "H 3.285 0.713 2.862", "H 2.924 -1.294 1.620", "H 1.947 0.521 -1.183", "H 3.041 2.339 -0.079", "H -0.352 3.770 -0.006", "H 0.552 2.974 1.907", "H -2.552 0.215 1.739", "H -1.927 2.014 3.163", "H -0.132 -1.714 3.011", "H 0.452 0.021 4.543", "H 2.393 -2.786 -0.057", "H 0.252 0.966 -4.550", "H -1.446 0.486 -4.800", "H -1.042 2.208 -4.454", "H -1.121 -1.862 0.258", "H -0.521 -0.845 -0.909", "H -2.185 -3.387 1.261", "H -2.892 -2.020 1.334", "H 0.450 -2.025 -0.264", "H 1.845 -3.049 -1.473"], "the products' complex": ["Si 3.119 1.455 1.332", "Si 1.745 2.514 -0.253", "Si -0.445 2.500 0.609", "Si -0.176 0.002 2.477", "Si 2.061 -0.538 1.987", "O -0.784 1.024 1.306", "O 0.216 -0.824 -1.401", "C -0.305 -0.313 -2.392", "C 0.445 -0.009 -3.656", "O -1.578 0.026 -2.434", "O -3.100 -2.771 0.580", "O -2.881 -0.172 -0.212", "O -0.484 -3.154 -0.068", "H 3.218 2.341 2.525", "H 4.493 1.216 0.812", "H 1.803 1.792 -1.550", "H 2.169 3.924 -0.480", "H -1.479 2.715 -0.432", "H -0.583 3.556 1.647", "H -1.073 -1.177 2.509", "H -0.248 0.695 3.791", "H 2.126 -1.539 0.890", "H 2.703 -1.123 3.197", "H 0.125 -3.243 0.680", "H 1.488 -0.336 -3.573", "H -0.044 -0.513 -4.503", "H 0.406 1.074 -3.850", "H -2.061 -0.127 -1.543", "H -2.145 -2.986 0.423", "H -3.006 -1.103 0.105", "H -2.254 0.232 0.421", "H -3.221 -2.842 1.539", "H -0.249 -2.295 -0.485"], "saddle 3": ["Si 2.617 -0.896 1.591", "Si 2.755 0.912 0.083", "Si 0.755 2.086 0.486", "Si -0.536 0.997 2.230", "Si 1.227 -0.127 3.324", "O -0.352 0.930 -0.413", "O -0.137 0.871 -2.010", "C 0.239 -0.314 -2.438", "C 0.588 -0.301 -3.905", "O 0.332 -1.322 -1.742", "O -3.442 -1.401 -0.013", "O -1.165 -2.409 0.208", "O -3.014 0.970 -0.667", "H 3.935 -1.391 2.082", "H 1.934 -2.042 0.927", "H 2.947 0.395 -1.303", "H 3.960 1.728 0.412", "H 0.428 3.257 -0.384", "H 1.347 2.915 1.658", "H -1.641 0.028 1.997", "H -1.092 2.070 3.107", "H 0.747 -1.227 4.210", "H 1.990 0.828 4.177", "H -3.420 1.593 -0.044", "H 0.200 0.589 -4.416", "H 1.687 -0.306 -3.981", "H 0.204 -1.217 -4.375", "H -2.483 -1.841 0.090", "H -3.909 -1.858 -0.734", "H -0.568 -1.926 -0.418", "H -0.799 -2.262 1.094", "H -2.028 1.055 -0.537", "H -3.305 -0.386 -0.295"]}, "run_times": ["search by a learned potential (OrbMol-v2) plus a model of solvation (33 atoms): 1,191 s on 32 vCPUs (AMD EPYC).", "convergence of saddles, with the descents to their ends, by B3LYP-D4 in C-PCM water, in PySCF, 3 runs (33 atoms): 1,129 to 1,894 s each on 16 vCPUs (AMD EPYC).", "relaxation of the lowest candidates by B3LYP-D4 in C-PCM water, in PySCF, 4 runs (33 atoms): 74 to 830 s each on 16 vCPUs (AMD EPYC).", "vibrations by B3LYP-D4 in C-PCM water, in PySCF, 6 runs (33 atoms): 1,037 to 1,219 s each on 32 vCPUs (AMD EPYC, Intel Xeon).", "search by a learned potential (OrbMol-v2) plus a model of solvation, 3 runs (15 to 18 atoms): 31 to 634 s each on 16 vCPUs (AMD EPYC).", "relaxation of the lowest candidates by B3LYP-D4 in C-PCM water, in PySCF, 4 runs (8 to 18 atoms): 30 to 246 s each on 4 vCPUs (AMD EPYC).", "vibrations by B3LYP-D4 in C-PCM water, in PySCF, 3 runs (15 to 18 atoms): 135 to 214 s each on 16 vCPUs (AMD EPYC).", "search by a learned potential (OrbMol-v2) plus a model of solvation, 2 runs (8 to 9 atoms): 22 to 279 s each on 4 vCPUs (AMD EPYC).", "vibrations by B3LYP-D4 in C-PCM water, in PySCF, 2 runs (8 to 9 atoms): 50 to 58 s each on 4 vCPUs (AMD EPYC).", "relaxation of the lowest candidates by B3LYP-D4 in C-PCM water, in PySCF (16 atoms): 139 s on 8 vCPUs (AMD EPYC).", "def2-TZVPD single points in PySCF, in four functionals in SMD water, and in ωB97M-V also in C-PCM and a vacuum, 6 runs (33 atoms): 1,030 to 1,409 s each on 8 vCPUs (AMD EPYC, Intel Xeon).", "def2-TZVPD single points in PySCF, in four functionals in SMD water, and in ωB97M-V also in C-PCM and a vacuum, 5 runs (8 to 18 atoms): 44 to 325 s each on 4 vCPUs (AMD EPYC)."]}